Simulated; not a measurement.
{"formula": "Ba2CaO3", "space_group": "P-3m1", "property": "lattice thermal conductivity", "of": {"temperature_K": 600}, "method": {"name": "the phonons' Boltzmann equation with three-phonon, four-phonon and isotope scattering, and wave-like tunnelling between branches, on forces from r²SCAN", "program": "The DFT code, phono3py 4.13 and FourPhonon 1.3, with our own scripts for the force constants", "known_error": "In our tests near 300 K, some in PBEsol, crystals that were too anharmonic for this method or had imaginary modes came out at 0.3 to 4 times the measured value."}, "notes": ["Ba and Ca are ordered here on sites with like surroundings, over which a real sample may mix them at random. The conductivity is the ordered model's. Scattering by disorder is left out, so the disordered alloy's may be several times lower, above all where it mixes unlike masses.", "Wavevectors q are in the reciprocal axes of the conventional cell.", "The remaining notes are on the crystal's structure and ground state.", "The gap in r²SCAN is typically 20 to 30% too narrow, by our tests."], "caution": "Some of these results are doubtful; see the notes after them.", "structure": {"cell": {"a": 3.728, "c": 9.281}, "sites": [["Ba", "2d", "1/3", "2/3", 0.3205], ["Ca", "1a", 0, 0, 0], ["O", "1b", 0, 0, 0.5], ["O", "2d", "1/3", "2/3", 0.8585]], "relaxed_in": "r²SCAN", "starting_structure": "a calculated one from the Open Quantum Materials Database"}, "values": {"conductivity_W_per_m_K": null}, "ground_state": {"method": "r²SCAN", "program": "dft", "energy_above_hull_meV_per_atom": 89, "magnetic_order": "none"}, "notes_on_the_results": {"notes": ["The conductivity isn't settled, since at 600 K the calculated widths of its phonons are on average 22.8% of their frequencies, counting none as over 100%, and we trust this perturbation theory only up to 8%. Without four-phonon scattering, whose calculated rates are unsure once they are so high, the mean width would be 14.7%. The fitted force constants give no imaginary phonon.", "The solution itself came to 1.24 W/(m K), as a mean over directions. That and the figures below may be far off, and count as no values. In our tests, crystals that were too anharmonic mostly came out at 0.4 to 0.9 times their measured conductivities, but CuI at 4 times. The force constants were fitted to the forces in 124 randomly displaced supercells, with Born charges found by perturbation theory with r²SCAN.", "By direction, the solution came to 1.20 W/(m K) in the plane of a and b, and 1.31 along c.", "The heat capacity is 2.18 MJ/(m³ K). In displacements as large as classical thermal motion's, the cubic forces are 23% of the harmonic ones. The strongest bonds set that figure, which says little of a loosely held atom. Over all the modes, most of which carry little heat, the phonons' widths are on average 22.8% of their frequencies, and would be 14.7% without four-phonon scattering. Four-phonon collisions make 25% of the scattering of those that carry the heat.", "Half of the heat is carried by phonons below 74 cm⁻¹, and nine tenths below 357, in a spectrum that reaches 464. Half is carried by free paths of over 1.8 nm, in modes that hold 3.2% of the heat capacity. Half is carried by phonons that are faster than 2.4 km/s, and half by those that live longer than 0.92 ps. These medians follow whichever modes still carry the heat, so more scattering can raise them.", "By frequency, in steps of 50 cm⁻¹ from zero, the shares of the heat are 36, 30, 10, 3, 3, 2, 4 and 8%, with 3% above 400. By branch, counted from the lowest at each wavevector, the first 6 carry 11, 20, 21, 11, 8 and 2%, and the other 12 together 27%.", "These are the 8 modes with the largest shares of the heat on this mesh of 2,023 wavevectors, each with its number of equivalent wavevectors, its frequency, speed and lifetime, and their joint share: branch 3 at q = (0, 0, 1/7), ×2, 27 cm⁻¹, 5.2 km/s, 23 ps, 5.0%; branch 3 at q = (1/17, 0, 0), ×6, 29 cm⁻¹, 4.7 km/s, 6.3 ps, 3.8%; branch 1 at q = (1/17, 0, 1/7), ×6, 21 cm⁻¹, 2.5 km/s, 20 ps, 2.8%; branch 2 at q = (1/17, 0, 1/7), ×6, 22 cm⁻¹, 2.6 km/s, 18 ps, 2.8%; branch 3 at q = (0, 1/17, 1/7), ×6, 40 cm⁻¹, 4.8 km/s, 4.6 ps, 2.3%; branch 2 at q = (0, 1/17, 1/7), ×6, 22 cm⁻¹, 2.7 km/s, 10 ps, 1.6%; branch 2 at q = (1/17, 0, 0), ×6, 18 cm⁻¹, 2.8 km/s, 6.6 ps, 1.4%; branch 2 at q = (0, 1/17, 2/7), ×6, 33 cm⁻¹, 2.6 km/s, 11 ps, 1.3%. The modes nearest Γ also stand for the longer waves that the mesh misses, so their shares, and those of the lowest frequencies, depend on the mesh. The four-phonon rates are sampled at random, so the lifetime and share of a mode that is scattered mostly that way can be far off.", "It would be 22% higher without four-phonon scattering, the same with one isotope of each element, and 1% lower by relaxation times, which treat every collision as resisting the flow. Tunnelling between modes gives 38% of it, or 0.47 W/(m K), which is left out of the shares of the heat above. Our own correction for the longest sound waves, which phono3py's mesh samples poorly, gives 6% of the conductivity. In grains of 100 nm, whose walls scatter every phonon, it is 1.16 W/(m K), or 94% as much. That includes 0.47 W/(m K) of tunnelling, which was calculated again with the walls' scattering added to the modes' widths. Of the heat in those grains, tunnelling aside, half is carried below 80 cm⁻¹ and nine tenths below 363, and the lowest three branches carry 47%. With tunnelling, the conductivity within such a grain is 1.15 W/(m K) along a, 1.15 along b and 1.17 along c. Tunnelling isn't calculated again for the mean values without four-phonon scattering and with one isotope of each element, but is held at 0.47 W/(m K).", "By the fitted force constants, the lowest optical mode at Γ is 60 cm⁻¹, moving the atoms mostly perpendicular to c, with 99% of its kinetic energy on Ba; and the lowest mode of the waves that double the cell, at A, is 41 cm⁻¹, moving the atoms mostly perpendicular to c, with 96% of its kinetic energy on Ba. A mode can be low because its atoms are heavy, so these shares needn't show which atom is held most loosely.", "At 600 K its phonons are strongly damped. Heat then also shifts their frequencies, which is left out, and can change the value by a third or more.", "A separate calculation of its harmonic spectrum, by frozen waves, found no imaginary mode at its own wavevectors."]}, "run_times": {"this_property": ["Drawing of randomly displaced supercells: 1 s on 4 vCPUs (Intel Xeon).", "r²SCAN single point, 128 runs: from 5 s (18 atoms, 2×2×2 k-mesh) to 22 s (30 atoms, 12 k-points) on 4 vCPUs, summing to 22 min.", "r²SCAN DFPT permittivity and Born charges with their ground state (6 atoms, 144 k-points, further k-points of its own for the field's response): 18 s on 4 vCPUs (AMD EPYC).", "phono3py and FourPhonon, phonon Boltzmann transport with three-phonon scattering and randomly sampled four-phonon processes, after a fit of force constants to given forces (6 atoms, 2,023 three-phonon q-points): 3.3 min on 16 vCPUs (AMD EPYC).", "Together these used 2.4 vCPU-hours."]}}